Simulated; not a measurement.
{"formula": "C10H10FeN4O10", "space_group": "P-1", "property": "refractive index and optical absorption", "method": {"name": "r²SCAN+rVV10 by independent particles, moved to HSE06's gap, without excitons, local fields, phonons or spin–orbit coupling", "program": "dft", "known_error": "We have no test on magnets, and in our tests on 54 other crystals with direct gaps over 1.2 eV, it missed the refractive index measured below the gap by 3% on average."}, "notes": ["HSE06 can hold up moments and open a false gap in a compound that is really a metal, as many with one d electron or a mixed valence are.", "The onsets share the error of HSE06's gap. In our tests on 44 magnetic insulators of 3d metals, HSE06 missed the measured gap, mostly an edge of absorption, by 0.7 eV on average, and was usually too wide.", "Coordinates of k are in the reciprocal axes of the conventional cell.", "The remaining notes are on the crystal's structure and ground state.", "Without a U, the gap in r²SCAN+rVV10 of a compound with moments on an open d shell can be several times too narrow.", "r²SCAN+rVV10 can choose the wrong magnetic order, or give one to a crystal that really has none."], "caution": "Some of these results are doubtful; see the notes after them.", "structure": {"cell": {"a": 4.799, "b": 6.392, "c": 12.145, "alpha": 75.37, "beta": 85.2, "gamma": 69.09}, "sites": [["Fe", "1a", 0, 0, 0], ["C", "2i", 0.0947, 0.8535, 0.7851], ["C", "2i", 0.0857, 0.2768, 0.1469], ["C", "2i", 0.1808, 0.7587, 0.5843], ["C", "2i", 0.1992, 0.8688, 0.6746], ["C", "2i", 0.3224, 0.0981, 0.7527], ["O", "2i", 0.025, 0.6211, 0.6055], ["O", "2i", 0.1523, 0.247, 0.0478], ["O", "2i", 0.1663, 0.4056, 0.1908], ["O", "2i", 0.3031, 0.7965, 0.4927], ["O", "2i", 0.378, 0.7294, 0.0767], ["N", "2i", 0.1748, 0.997, 0.8323], ["N", "2i", 0.3407, 0.0255, 0.6571], ["H", "2i", 0.0589, 0.3925, 0.3141], ["H", "2i", 0.334, 0.5874, 0.111], ["H", "2i", 0.4205, 0.2199, 0.7631], ["H", "2i", 0.4466, 0.0815, 0.5845], ["H", "2i", 0.5603, 0.701, 0.0302]], "relaxed_in": "r²SCAN+rVV10", "starting_structure": "a measured one from the Crystallography Open Database"}, "values": {"refractive_index_at_long_wavelengths": 1.68, "electronic_permittivity": 2.82, "refractive_index_at_589_nm": 1.71, "refractive_index_at_589_nm_by_polarisation": {"at 51° from a": 1.45, "at 25° from b": 1.78, "at 25° from c": 1.87}, "birefringence_at_long_wavelengths": 0.39, "birefringence_at_589_nm": 0.423, "abbe_number": null, "onset_of_direct_absorption_at_1_per_μm_eV": 2.49, "onset_above_band_gap_eV": 0.05, "onset_of_direct_absorption_at_10_per_μm_eV": 5.55, "direct_absorption_at_589_nm_per_μm": 0, "efficiency_of_an_ideal_solar_cell_0.5_μm_thick_by_direct_absorption_percent": 3.1}, "ground_state": {"method": "r²SCAN+rVV10", "program": "dft", "energy_above_hull_meV_per_atom": 119, "magnetic_order": "ferromagnetic", "kind_of_order_is_decided_in_this_method": false}, "notes_on_the_results": {"notes": ["Every transition is moved up by 1.85 eV, which makes the least direct gap 2.47 eV, as in HSE06. The band gap in HSE06 is 2.43 eV, and without a phonon or the flip of a spin nothing is absorbed between the two.", "The transition across r²SCAN+rVV10's least direct gap, at the zone-boundary point k = (0, 0.5, 0), is forbidden or nearly so: its Kane energy 2|p|²/m is under 0.01 eV. No transition at that point up to 3.0 eV higher has a mean Kane energy of 1 eV.", "Some polarisation reaches 1 per μm at 2.47 eV, but from 3.24 to 4.31 eV none does, and only at 5.67 eV do they all. The first polarisation lies at 49° from c and the last at 38° from b, 80° apart. In between, the strongest absorption falls back to 0.00 per μm, at 3.61 eV.", "Up to 9 eV, the mean ε₂, smoothed by 0.1 eV, has peaks of 4.1 at 5.7 eV and 3.5 at 7.4 eV.", "The mean index doesn't rise from 656 nm to 486, where it is 1.70 and 1.70, so it has no Abbe number.", "Sunlight (AM1.5G) offers 7.0 mA/cm² above the band gap of 2.43 eV, of which a film 500 nm thick on a mirror, with no reflection at its front, absorbs 1.6. With only the radiative loss of a perfect absorber with that gap, a film's efficiency would be 3.1%. That is as uncertain as the absorption near the edge.", "The shift exceeds the gap that it corrects, so the strength of the absorption near the edge is uncertain. Where that absorption is strong, the index is uncertain too, even at long wavelengths. In a magnet one shift for all transitions is crude, and those within an ion's own shell, which colour many such crystals, are missing.", "A weaker band lies below the main absorption, and the onset at 1 per μm may be either's.", "The remaining notes are on the crystal's structure and ground state.", "Its volume ends 7% smaller than in the measured structure from which it began. The calculation leaves out thermal and zero-point expansion.", "The magnetic order is undecided, since the lowest states are too close to rank with confidence."]}, "run_times": {"this_property": ["HSE06 single point with band energies (35 atoms, 30 k-points, bands at 7 k-points, spin-polarised): 99 s on 16 vCPUs (AMD EPYC).", "r²SCAN+rVV10 single point with independent-particle optics (35 atoms, 144 k-points, 164 bands, k·p interpolation between the k-points, spin-polarised): 2.5 min on 16 vCPUs (AMD EPYC).", "r²SCAN+rVV10 single point with independent-particle optics (35 atoms, 144 k-points, 1 k-point for the optics, 47 empty bands, spin-polarised): 2.0 min on 16 vCPUs (AMD EPYC).", "Together these used 99 vCPU-minutes."]}}